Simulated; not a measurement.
{"formula": "ZnGa5Sn", "space_group": "P4/mmm", "property": "electric field gradients and quadrupole couplings", "method": {"name": "r²SCAN", "program": "dft", "known_error": "In our tests on 74 crystals, 83 quadrupole couplings of various elements lay typically 10% from the measured ones, and within 25% four times in five, though small ones can be far off."}, "notes": ["The gradients are for atoms at rest. Vzz is the tensor's principal value of largest size. A coupling is the size of eQVzz/h, for the isotope's tabulated quadrupole moment Q (Stone, IAEA, INDC(NDS)-0833, 2021). A site's number counts its element's sites in the structure's order.", "Spin–orbit coupling is left out, which can move the gradients at and beside Sn. In our tests it moved some heavy elements' by next to nothing, and Bi's in Bi₂Se₃ by over half.", "The remaining notes are on the crystal's structure and ground state.", "r²SCAN puts grey tin, the reference for Sn, about 0.1 eV per atom too far below white tin, the metal (against the real difference in Mehl et al., arXiv:2010.07168). So a metal's formation energy can be about 0.1 eV too high for each Sn atom, as our fit to measured intermetallics also finds, with a wide scatter. That changes its energy above the hull only where elemental Sn is a competing phase."], "caution": "Some of these results are doubtful; see the notes after them.", "values": {"sites": {"Zn": {"Vzz_1e21_V_per_m2": -0.63, "asymmetry": 0.0, "isotope": "67Zn", "quadrupole_coupling_size_MHz": 1.86, "highest_NQR_line_MHz": 0.557}, "Ga1": {"Vzz_1e21_V_per_m2": -0.69, "asymmetry": 0.0, "Vzz_axis": "along c", "isotope": "69Ga", "quadrupole_coupling_size_MHz": 2.84, "highest_NQR_line_MHz": 1.42}, "Ga2": {"Vzz_1e21_V_per_m2": 1.28, "asymmetry": 0.46, "Vzz_axis": "at right angles to c", "isotope": "69Ga", "quadrupole_coupling_size_MHz": 5.3, "highest_NQR_line_MHz": 2.74}, "Sn": {"Vzz_1e21_V_per_m2": -2.23, "asymmetry": 0.0}}}, "structure": {"cell": {"a": 4.081, "c": 8.223}, "sites": [["Zn", "1a", 0, 0, 0], ["Ga", "1c", 0.5, 0.5, 0], ["Ga", "4i", 0, 0.5, 0.2409], ["Sn", "1d", 0.5, 0.5, 0.5]], "relaxed_in": "r²SCAN", "starting_structure": "a calculated one from the Alexandria database"}, "ground_state": {"method": "r²SCAN", "program": "dft", "energy_above_hull_meV_per_atom": 140, "magnetic_order": "none"}, "notes_on_the_results": {"notes": ["By Löwdin's projections, Ga1's p orbital along the axis of Vzz holds 0.65 electrons, and the two across it 0.75 each on average; Ga2's p orbital along the axis of Vzz holds 0.67 electrons, and the two across it 0.66 each on average. These counts move charge from anions to cations, so they compare only between sites with like neighbours, and to about 0.03 electron. In our tests an imbalance of under 0.2 electron followed the gradient poorly.", "At Zn and Sn, a coarser mesh of k-points may change the gradient by up to a quarter, or by 0.04 × 10²¹ V/m² where it is small."]}, "run_times": {"this_property": ["r²SCAN single point with electric field gradients (7 atoms, 2,744 k-points): 11 s on 16 vCPUs (AMD EPYC).", "r²SCAN single point with electric field gradients (7 atoms, 1,352 k-points): 23 s on 4 vCPUs (AMD EPYC).", "r²SCAN single point (7 atoms, 648 k-points): 16 s on 4 vCPUs (AMD EPYC).", "Together these used 5.5 vCPU-minutes."]}}